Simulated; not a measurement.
{"formula": "MgFeIrO6", "space_group": "P-31c", "property": "phonon spectrum", "method": {"name": "harmonic phonons by finite displacements in r²SCAN+U", "program": "The DFT code for the forces and phonopy 4.13 for the interpolation, with our own scripts for the force constants and sums", "known_error": "In our tests on crystals that r²SCAN makes magnetic metals, the highest optical frequency at Γ, without any longitudinal shift, was typically 4% from the measured one and at worst 19% (12 crystals), but it gave a stable ferromagnet (hcp Co) a large imaginary mode in two programs."}, "notes": ["The force constants are from frozen waves at 8 distinct wavevectors, on a superlattice that is at least 17 Å across.", "The k-mesh stands for a supercell 40 Å across, and not the 48 or more that we aim at in a metal, to keep within our limits on one calculation's memory and time.", "The electrons are smeared by 0.15 eV, which weakens any anomaly that comes from the Fermi surface.", "The sums over the modes are given whether or not the crystal survives to each temperature, and leave out anharmonicity, thermal expansion, the electrons' part and the spins' part.", "The forces are those of its calculated ferrimagnetic order at 0 K.", "The k-points can move a metal's low modes far: in our tests a denser mesh raised one by half in one metal, and made a large imaginary one real in another.", "An instability that the Fermi surface causes between the calculated wavevectors could be missed, as could a weak one to a uniform strain.", "The Debye temperature is that of a Debye spectrum with the same mean frequency, and can lie far from the usual one, which rests on the sound waves.", "The dispersion's lines are in the reciprocal axes of the conventional cell, and run from Γ up to the wave that doubles the primitive cell. A point with * is interpolated, which is least sure for the lowest branches, and can make a real mode imaginary.", "The values leave out spin–orbit coupling.", "The remaining notes are on the crystal's structure and ground state.", "The magnetic orders were compared without spin–orbit coupling, which is strong on Ir, and can change which is lowest.", "r²SCAN+U can choose the wrong magnetic order, or give one to a crystal that really has none."], "caution": "Some of these results are doubtful; see the notes after them.", "values": {"has_imaginary_modes": false, "highest_frequency_cm-1": 740, "optical_frequencies_at_gamma_cm-1": [112, 112, 135, 168, 168, 173, 191, 196, 215, 217, 217, 226, 226, 256, 256, 326, 330, 330, 337, 337, 349, 356, 356, 363, 363, 399, 420, 420, 432, 433, 433, 457, 496, 501, 504, 504, 504, 504, 515, 569, 569, 575, 579, 579, 605, 605, 630, 630, 640, 723, 740], "frequencies_at_zone_boundary_cm-1": {"A": [71, 71, 71, 71, 100, 100, 188, 188, 199, 199, 199, 199, 205, 205, 239, 239, 239, 239, 334, 334, 334, 334, 336, 336, 360, 360, 360, 360, 417, 417, 425, 425, 425, 425, 476, 476, 504, 504, 504, 504, 510, 510, 570, 570, 570, 570, 609, 609, 620, 620, 620, 620, 734, 734], "M": [90, 101, 114, 121, 130, 143, 155, 172, 179, 182, 188, 189, 201, 238, 255, 257, 261, 278, 283, 311, 315, 319, 329, 337, 338, 354, 359, 363, 398, 399, 430, 442, 449, 455, 469, 473, 494, 503, 505, 507, 520, 523, 561, 562, 567, 576, 599, 608, 613, 620, 634, 674, 696, 722], "L": [103, 103, 111, 111, 134, 134, 170, 170, 175, 175, 190, 190, 216, 216, 256, 256, 276, 276, 297, 297, 312, 312, 330, 330, 350, 350, 358, 358, 398, 398, 441, 441, 445, 445, 475, 475, 499, 499, 508, 508, 522, 522, 556, 556, 575, 575, 591, 591, 620, 620, 659, 659, 711, 711]}, "dispersion_cm-1": {"(ζ, 0, 0)": {"ζ = 0": [0, 0, 0, 112, 112, 135, 168, 168, 173, 191, 196, 215, 217, 217, 226, 226, 256, 256, 326, 330, 330, 337, 337, 349, 356, 356, 363, 363, 399, 420, 420, 432, 433, 433, 457, 496, 501, 504, 504, 504, 504, 515, 569, 569, 575, 579, 579, 605, 605, 630, 630, 640, 723, 740], "ζ = 1/4": [64, 73, 113, 113, 117, 123, 154, 175, 176, 193, 194, 197, 202, 224, 235, 248, 259, 271, 302, 326, 336, 337, 339, 343, 344, 353, 354, 360, 389, 411, 427, 438, 440, 446, 470, 476, 495, 499, 503, 510, 513, 519, 563, 566, 572, 578, 584, 613, 617, 631, 631, 643, 710, 734], "ζ = 1/2": [90, 101, 114, 121, 130, 143, 155, 172, 179, 182, 188, 189, 201, 238, 255, 257, 261, 278, 283, 311, 315, 319, 329, 337, 338, 354, 359, 363, 398, 399, 430, 442, 449, 455, 469, 473, 494, 503, 505, 507, 520, 523, 561, 562, 567, 576, 599, 608, 613, 620, 634, 674, 696, 722]}, "(ζ, ζ, 0)": {"ζ = 0": [0, 0, 0, 112, 112, 135, 168, 168, 173, 191, 196, 215, 217, 217, 226, 226, 256, 256, 326, 330, 330, 337, 337, 349, 356, 356, 363, 363, 399, 420, 420, 432, 433, 433, 457, 496, 501, 504, 504, 504, 504, 515, 569, 569, 575, 579, 579, 605, 605, 630, 630, 640, 723, 740], "ζ = 1/3*": [104, 104, 114, 119, 133, 133, 164, 164, 177, 184, 186, 186, 223, 223, 254, 269, 269, 271, 286, 286, 325, 327, 327, 340, 341, 341, 359, 359, 406, 408, 430, 430, 444, 447, 472, 472, 507, 508, 509, 509, 525, 525, 544, 566, 566, 588, 597, 597, 616, 616, 663, 663, 693, 717], "ζ = 1/2": [90, 101, 114, 121, 130, 143, 155, 172, 179, 182, 188, 189, 201, 238, 255, 257, 261, 278, 283, 311, 315, 319, 329, 337, 338, 354, 359, 363, 398, 399, 430, 442, 449, 455, 469, 473, 494, 503, 505, 507, 520, 523, 561, 562, 567, 576, 599, 608, 613, 620, 634, 674, 696, 722]}, "(0, 0, ζ)": {"ζ = 0": [0, 0, 0, 112, 112, 135, 168, 168, 173, 191, 196, 215, 217, 217, 226, 226, 256, 256, 326, 330, 330, 337, 337, 349, 356, 356, 363, 363, 399, 420, 420, 432, 433, 433, 457, 496, 501, 504, 504, 504, 504, 515, 569, 569, 575, 579, 579, 605, 605, 630, 630, 640, 723, 740], "ζ = 1/4*": [37, 37, 56, 99, 99, 127, 179, 179, 181, 190, 197, 213, 214, 214, 228, 228, 251, 251, 329, 331, 331, 336, 336, 345, 357, 357, 362, 362, 405, 421, 421, 428, 430, 430, 462, 489, 504, 504, 504, 504, 505, 514, 569, 569, 574, 574, 585, 611, 611, 627, 627, 631, 727, 739], "ζ = 1/2": [71, 71, 71, 71, 100, 100, 188, 188, 199, 199, 199, 199, 205, 205, 239, 239, 239, 239, 334, 334, 334, 334, 336, 336, 360, 360, 360, 360, 417, 417, 425, 425, 425, 425, 476, 476, 504, 504, 504, 504, 510, 510, 570, 570, 570, 570, 609, 609, 620, 620, 620, 620, 734, 734]}}, "density_of_states": {"bin_width_cm-1": 40, "percent_of_modes": [0, 1, 7, 5, 10, 5, 6, 4, 13, 3, 6, 7, 10, 3, 8, 6, 2, 2, 2]}, "mean_frequency_cm-1": 380, "mean_frequency_by_element_cm-1": {"Mg": 342, "Fe": 195, "Ir": 202, "O": 447}, "debye_temperature_of_the_mean_frequency_K": 729, "widest_gap_cm-1": 26, "branch_groups": [{"branches": 28, "range_cm-1": [0, 363], "kinetic_energy_percent": {"O": 45, "Fe": 21, "Ir": 19, "Mg": 15}}, {"branches": 14, "range_cm-1": [389, 527], "kinetic_energy_percent": {"O": 85, "Mg": 12}}, {"branches": 10, "range_cm-1": [538, 674], "kinetic_energy_percent": {"O": 95}}, {"branches": 2, "range_cm-1": [681, 740], "kinetic_energy_percent": {"O": 95}}], "zero_point_energy_meV_per_atom": 70.7, "vibrational_free_energy_meV_per_atom": {"50 K": 71, "100 K": 70, "200 K": 62, "298 K": 49, "600 K": -30, "1000 K": -188}, "vibrational_entropy_J_per_K_mol_atoms": {"50 K": 0.8, "100 K": 3.4, "200 K": 10.4, "298 K": 17.0, "600 K": 31.7, "1000 K": 43.8}, "isochoric_heat_capacity_J_per_K_mol_atoms": {"50 K": 1.9, "100 K": 6.3, "200 K": 14.2, "298 K": 18.6, "600 K": 23.0, "1000 K": 24.2}, "isochoric_specific_heat_at_298_K_J_per_g_K": 0.454, "mean_on_site_force_constant_N_per_m": {"Mg": 191, "Fe": 140, "Ir": 730, "O": 211}, "rms_displacement_along_one_axis_at_298_K_Å": {"Mg": 0.074, "Fe": 0.072, "Ir": 0.053, "O": 0.074}, "rms_displacement_along_one_axis_at_0_K_Å": {"Mg": 0.05, "Fe": 0.042, "Ir": 0.025, "O": 0.053}, "rms_displacement_by_axis_at_298_K_Å": {"Mg": {"c": 0.088, "perpendicular to c": 0.066}, "Fe": {"c": 0.072, "perpendicular to c": 0.073}, "Ir": {"c": 0.056, "perpendicular to c": 0.051}, "O": {"c": 0.076, "perpendicular to c": 0.073}}}, "structure": {"cell": {"a": 4.996, "c": 8.608}, "sites": [["Mg", "2c", "1/3", "2/3", 0.25], ["Fe", "2b", 0, 0, 0], ["Ir", "2d", "2/3", "1/3", 0.25], ["O", "12i", 0.0205, 0.3509, 0.6265]], "relaxed_in": "r²SCAN+U (U = 2.5 eV on Fe)", "starting_structure": "a calculated one from the Alexandria database"}, "ground_state": {"method": "r²SCAN+U", "program": "dft", "energy_above_hull_meV_per_atom": 122, "magnetic_order": "ferrimagnetic"}, "notes_on_the_results": {"notes": ["The zone's boundary is listed only where a wave doubles the cell. The softest mode there has 55% of its kinetic energy on Ir, 25% on O and 13% on Fe, and moves the atoms mostly perpendicular to c.", "It's calculated as a metal, without LO–TO splitting, so if the real crystal has a gap, the top of each band of modes may be too low.", "The remaining notes are on the crystal's structure and ground state.", "The crystal comes out as a metal with its U, which suits insulators: a U favours moments, and an order of charges or orbitals that would open a gap can be missed.", "Spin–orbit coupling takes the ground state's density of states at the Fermi level from 0.28 to 0.35 per eV per atom."]}, "run_times": {"this_property": ["r²SCAN+U single point, 105 runs (spin-polarised): from 16 s (18 atoms, 384 k-points) to 16 min (72 atoms, 96 k-points) on 16 vCPUs, summing to 11 h.", "phonopy, phonon spectrum and thermal properties from given force constants (18 atoms): 2 s on 4 vCPUs (AMD EPYC).", "phonopy, phonon density of states from given force constants (18 atoms): 3 s on 4 vCPUs (AMD EPYC).", "phonopy, phonon dispersion from given force constants (18 atoms): 2 s on 4 vCPUs (AMD EPYC).", "Together these used 173 vCPU-hours."]}}